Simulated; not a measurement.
{"series": "A free film of a compound in the phase polar orthorhombic (Pca2₁) with (010) faces, 6 layers of cations thick, at its crystal's own lattice, with 2 × (HCl taken up) on each face of the cell", "what_changes": "the compound", "about": "These values are gathered from the members' own records, and the series may have further members that aren't given here. A pair of members is compared in the methods that have both. The methods disagree on it if two put it in opposite orders, each by more than any stated margin, and it's otherwise too close to tell if one is within that margin. Signs are counted likewise. A percentage is null where the mean size is within the margin. Agreement between methods doesn't show that they're right.", "quantities": [{"quantity": "the mean surface energy of its two faces, against free HCl at 0 K, in J/m²", "methods_and_checks": ["Single points, in VASP unless another code is named, on r²SCAN+rVV10 structures that the learned potential PET-MAD searched, at 0 K with static nuclei. One-shot HSE06 is HSE06's energy and levels on r²SCAN+rVV10's orbitals, without self-consistency. It hasn't been checked against measurements. A search with twice the effort, from another seed, found a lower form, by over 0.02 J/m², in 3 of 34 films with an ending or moved ions that keep their phase. The largest gain was 0.09 J/m², or 8% of their mean surface energy. The records give the forms so found, but a film with no such start may have missed as much."], "members": [{"member": "HfO2", "note": "The bare film that its change counts from is only metastable, 0.44 J/m² over one that has left the phase, in r²SCAN+rVV10.", "r²SCAN+rVV10": -0.244, "r²SCAN": -0.215, "PBEsol": -0.266, "LDA": -0.545, "one-shot HSE06": -0.134, "HSE06": -0.139}, {"member": "ZrO2", "note": "The bare film that its change counts from is only metastable, 0.37 J/m² over one that has left the phase, in r²SCAN+rVV10.", "r²SCAN+rVV10": -0.318, "r²SCAN": -0.285, "PBEsol": -0.311, "LDA": -0.575, "one-shot HSE06": -0.189, "HSE06": -0.193}, {"member": "Hf0.5Zr0.5O2", "note": "The bare film that its change counts from is only metastable, 0.40 J/m² over one that has left the phase, in r²SCAN+rVV10.", "r²SCAN+rVV10": -0.283, "r²SCAN": -0.252, "PBEsol": -0.29, "LDA": -0.562, "one-shot HSE06": -0.163, "HSE06": -0.168}], "agreement": {"margin": 0.02, "all methods": {"on_each_member's_sign": {"agree": 3, "disagree": 0}, "on_each_pair's_order": {"agree": 1, "disagree": 0, "too_close_to_tell": 2}}, "r²SCAN against r²SCAN+rVV10": {"on_each_member's_sign": {"agree": 3, "disagree": 0}, "on_each_pair's_order": {"agree": 3, "disagree": 0}, "mean_difference": 0.031, "mean_absolute_difference_as_percent_of_the_mean_size": 11.0, "mean_absolute_difference_in_changes_between_members_as_percent_of_their_mean_size": 5.4}, "PBEsol against r²SCAN+rVV10": {"on_each_member's_sign": {"agree": 3, "disagree": 0}, "on_each_pair's_order": {"agree": 3, "disagree": 0}, "mean_difference": -0.00733, "mean_absolute_difference_as_percent_of_the_mean_size": 4.3, "mean_absolute_difference_in_changes_between_members_as_percent_of_their_mean_size": 39.2}, "LDA against r²SCAN+rVV10": {"on_each_member's_sign": {"agree": 3, "disagree": 0}, "on_each_pair's_order": {"agree": 1, "disagree": 0, "too_close_to_tell": 2}, "mean_difference": -0.279, "mean_absolute_difference_as_percent_of_the_mean_size": 99.1, "mean_absolute_difference_in_changes_between_members_as_percent_of_their_mean_size": 59.5}, "one-shot HSE06 against r²SCAN+rVV10": {"on_each_member's_sign": {"agree": 3, "disagree": 0}, "on_each_pair's_order": {"agree": 3, "disagree": 0}, "mean_difference": 0.12, "mean_absolute_difference_as_percent_of_the_mean_size": 42.5, "mean_absolute_difference_in_changes_between_members_as_percent_of_their_mean_size": 25.7}, "HSE06 against r²SCAN+rVV10": {"on_each_member's_sign": {"agree": 3, "disagree": 0}, "on_each_pair's_order": {"agree": 3, "disagree": 0}, "mean_difference": 0.115, "mean_absolute_difference_as_percent_of_the_mean_size": 40.8, "mean_absolute_difference_in_changes_between_members_as_percent_of_their_mean_size": 27.0}}}, {"quantity": "the film's energy over the compound's usual crystal, against free HCl at 0 K, in meV per cation", "methods_and_checks": ["Single points, in VASP unless another code is named, on r²SCAN+rVV10 structures that the learned potential PET-MAD searched, at 0 K with static nuclei. One-shot HSE06 is HSE06's energy and levels on r²SCAN+rVV10's orbitals, without self-consistency. It hasn't been checked against measurements. A search with twice the effort, from another seed, found a lower form, by over 0.02 J/m², in 3 of 34 films with an ending or moved ions that keep their phase. The largest gain was 0.09 J/m², or 8% of their mean surface energy. The records give the forms so found, but a film with no such start may have missed as much."], "members": [{"member": "HfO2", "note": "The bare film that its change counts from is only metastable, 0.44 J/m² over one that has left the phase, in r²SCAN+rVV10.", "r²SCAN+rVV10": -21.9, "r²SCAN": 2.8, "PBEsol": -12.8, "LDA": -100.6, "one-shot HSE06": 35.1, "HSE06": 34.3}, {"member": "ZrO2", "note": "The bare film that its change counts from is only metastable, 0.37 J/m² over one that has left the phase, in r²SCAN+rVV10.", "r²SCAN+rVV10": -53.9, "r²SCAN": -29.6, "PBEsol": -34.6, "LDA": -120.3, "one-shot HSE06": 9.8, "HSE06": 8.8}, {"member": "Hf0.5Zr0.5O2", "note": "The bare film that its change counts from is only metastable, 0.40 J/m² over one that has left the phase, in r²SCAN+rVV10.", "r²SCAN+rVV10": -39.6, "r²SCAN": -15.1, "PBEsol": -25.0, "LDA": -112.1, "one-shot HSE06": 21.0, "HSE06": 20.0}], "agreement": {"margin": 3.0, "all methods": {"on_each_member's_sign": {"agree": 0, "disagree": 3}, "on_each_pair's_order": {"agree": 3, "disagree": 0}}, "r²SCAN against r²SCAN+rVV10": {"on_each_member's_sign": {"agree": 2, "disagree": 0, "too_close_to_tell": 1}, "on_each_pair's_order": {"agree": 3, "disagree": 0}, "mean_difference": 24.5, "mean_absolute_difference_as_percent_of_the_mean_size": 63.7, "mean_absolute_difference_in_changes_between_members_as_percent_of_their_mean_size": 1.3}, "PBEsol against r²SCAN+rVV10": {"on_each_member's_sign": {"agree": 3, "disagree": 0}, "on_each_pair's_order": {"agree": 3, "disagree": 0}, "mean_difference": 14.3, "mean_absolute_difference_as_percent_of_the_mean_size": 37.3, "mean_absolute_difference_in_changes_between_members_as_percent_of_their_mean_size": 31.9}, "LDA against r²SCAN+rVV10": {"on_each_member's_sign": {"agree": 3, "disagree": 0}, "on_each_pair's_order": {"agree": 3, "disagree": 0}, "mean_difference": -72.5, "mean_absolute_difference_as_percent_of_the_mean_size": 188.6, "mean_absolute_difference_in_changes_between_members_as_percent_of_their_mean_size": 38.4}, "one-shot HSE06 against r²SCAN+rVV10": {"on_each_member's_sign": {"agree": 0, "disagree": 3}, "on_each_pair's_order": {"agree": 3, "disagree": 0}, "mean_difference": 60.4, "mean_absolute_difference_as_percent_of_the_mean_size": 157.1, "mean_absolute_difference_in_changes_between_members_as_percent_of_their_mean_size": 20.9}, "HSE06 against r²SCAN+rVV10": {"on_each_member's_sign": {"agree": 0, "disagree": 3}, "on_each_pair's_order": {"agree": 3, "disagree": 0}, "mean_difference": 59.5, "mean_absolute_difference_as_percent_of_the_mean_size": 154.7, "mean_absolute_difference_in_changes_between_members_as_percent_of_their_mean_size": 20.3}}}, {"quantity": "the film's gap, in eV", "methods_and_checks": ["Single points, in VASP unless another code is named, on r²SCAN+rVV10 structures that the learned potential PET-MAD searched, at 0 K with static nuclei. One-shot HSE06 is HSE06's energy and levels on r²SCAN+rVV10's orbitals, without self-consistency. The crystals' ionisation energies in HSE06, one-shot or self-consistent, against 9 from photoemission on oxides and GaN: 7% off on average (our mark is 10%), and 3 are too large in size; the changes between them are 71% off (mark 50%), and 24 of 27 go the right way. This missed our marks. A search with twice the effort, from another seed, found a lower form, by over 0.02 J/m², in 3 of 34 films with an ending or moved ions that keep their phase. The largest gain was 0.09 J/m², or 8% of their mean surface energy. The records give the forms so found, but a film with no such start may have missed as much. With hydrogen on the faces, the levels depend on which of several nearly tied arrangements is lowest. In 33 of our first 94 watered films with several forms, those within 0.1 eV of each other differed by over 0.5 eV in the vacuum's step, and by up to 1.9 eV, or 30% of an ionisation energy. One-shot gaps are wider than self-consistent ones by 10% in TiO2, 32% in CeO2, and within 5% of them in our other compounds that had both."], "members": [{"member": "HfO2", "note": "The bare film that its change counts from is only metastable, 0.44 J/m² over one that has left the phase, in r²SCAN+rVV10.", "r²SCAN+rVV10": 4.25, "one-shot HSE06": 5.37, "HSE06": 5.2}, {"member": "ZrO2", "note": "The bare film that its change counts from is only metastable, 0.37 J/m² over one that has left the phase, in r²SCAN+rVV10.", "r²SCAN+rVV10": 3.76, "one-shot HSE06": 4.86, "HSE06": 4.68}, {"member": "Hf0.5Zr0.5O2", "note": "The bare film that its change counts from is only metastable, 0.40 J/m² over one that has left the phase, in r²SCAN+rVV10.", "r²SCAN+rVV10": 3.85, "one-shot HSE06": 4.95, "HSE06": 4.79}], "agreement": {"margin": 0.05, "all methods": {"on_each_member's_sign": {"agree": 3, "disagree": 0}, "on_each_pair's_order": {"agree": 3, "disagree": 0}}, "one-shot HSE06 against r²SCAN+rVV10": {"on_each_member's_sign": {"agree": 3, "disagree": 0}, "on_each_pair's_order": {"agree": 3, "disagree": 0}, "mean_difference": 1.11, "mean_absolute_difference_as_percent_of_the_mean_size": 28.0, "mean_absolute_difference_in_changes_between_members_as_percent_of_their_mean_size": 4.1}, "HSE06 against r²SCAN+rVV10": {"on_each_member's_sign": {"agree": 3, "disagree": 0}, "on_each_pair's_order": {"agree": 3, "disagree": 0}, "mean_difference": 0.937, "mean_absolute_difference_as_percent_of_the_mean_size": 23.7, "mean_absolute_difference_in_changes_between_members_as_percent_of_their_mean_size": 6.1}}}, {"quantity": "the crystal's ionisation energy through the film's faces, as their mean, in eV", "methods_and_checks": ["Single points, in VASP unless another code is named, on r²SCAN+rVV10 structures that the learned potential PET-MAD searched, at 0 K with static nuclei. One-shot HSE06 is HSE06's energy and levels on r²SCAN+rVV10's orbitals, without self-consistency. The crystals' ionisation energies in HSE06, one-shot or self-consistent, against 9 from photoemission on oxides and GaN: 7% off on average (our mark is 10%), and 3 are too large in size; the changes between them are 71% off (mark 50%), and 24 of 27 go the right way. This missed our marks. A search with twice the effort, from another seed, found a lower form, by over 0.02 J/m², in 3 of 34 films with an ending or moved ions that keep their phase. The largest gain was 0.09 J/m², or 8% of their mean surface energy. The records give the forms so found, but a film with no such start may have missed as much. With hydrogen on the faces, the levels depend on which of several nearly tied arrangements is lowest. In 33 of our first 94 watered films with several forms, those within 0.1 eV of each other differed by over 0.5 eV in the vacuum's step, and by up to 1.9 eV, or 30% of an ionisation energy. One-shot gaps are wider than self-consistent ones by 10% in TiO2, 32% in CeO2, and within 5% of them in our other compounds that had both."], "members": [{"member": "HfO2", "note": "The bare film that its change counts from is only metastable, 0.44 J/m² over one that has left the phase, in r²SCAN+rVV10.", "r²SCAN+rVV10": 8.76, "one-shot HSE06": 9.52, "HSE06": 9.55}, {"member": "ZrO2", "note": "The bare film that its change counts from is only metastable, 0.37 J/m² over one that has left the phase, in r²SCAN+rVV10.", "r²SCAN+rVV10": 8.73, "one-shot HSE06": 9.48, "HSE06": 9.53}, {"member": "Hf0.5Zr0.5O2", "note": "The bare film that its change counts from is only metastable, 0.40 J/m² over one that has left the phase, in r²SCAN+rVV10.", "r²SCAN+rVV10": 8.73, "one-shot HSE06": 9.48, "HSE06": 9.52}], "agreement": {"margin": 0.05, "all methods": {"on_each_member's_sign": {"agree": 3, "disagree": 0}, "on_each_pair's_order": {"agree": 0, "disagree": 0, "too_close_to_tell": 3}}, "one-shot HSE06 against r²SCAN+rVV10": {"on_each_member's_sign": {"agree": 3, "disagree": 0}, "on_each_pair's_order": {"agree": 0, "disagree": 0, "too_close_to_tell": 3}, "mean_difference": 0.753, "mean_absolute_difference_as_percent_of_the_mean_size": 8.6, "mean_absolute_difference_in_changes_between_members_as_percent_of_their_mean_size": null}, "HSE06 against r²SCAN+rVV10": {"on_each_member's_sign": {"agree": 3, "disagree": 0}, "on_each_pair's_order": {"agree": 0, "disagree": 0, "too_close_to_tell": 3}, "mean_difference": 0.793, "mean_absolute_difference_as_percent_of_the_mean_size": 9.1, "mean_absolute_difference_in_changes_between_members_as_percent_of_their_mean_size": null}}}, {"quantity": "the energy of the change from the bare film, against free HCl at 0 K, in eV for each (HCl taken up)", "methods_and_checks": ["Single points, in VASP unless another code is named, on r²SCAN+rVV10 structures that the learned potential PET-MAD searched, at 0 K with static nuclei. One-shot HSE06 is HSE06's energy and levels on r²SCAN+rVV10's orbitals, without self-consistency. It hasn't been checked against measurements. A search with twice the effort, from another seed, found a lower form, by over 0.02 J/m², in 3 of 34 films with an ending or moved ions that keep their phase. The largest gain was 0.09 J/m², or 8% of their mean surface energy. The records give the forms so found, but a film with no such start may have missed as much."], "members": [{"member": "HfO2", "note": "The bare film that its change counts from is only metastable, 0.44 J/m² over one that has left the phase, in r²SCAN+rVV10.", "r²SCAN+rVV10": -2.114, "r²SCAN": -1.885, "PBEsol": -1.792, "LDA": -2.198, "one-shot HSE06": -1.699, "HSE06": -1.698}, {"member": "ZrO2", "note": "The bare film that its change counts from is only metastable, 0.37 J/m² over one that has left the phase, in r²SCAN+rVV10.", "r²SCAN+rVV10": -2.017, "r²SCAN": -1.797, "PBEsol": -1.691, "LDA": -2.096, "one-shot HSE06": -1.621, "HSE06": -1.622}, {"member": "Hf0.5Zr0.5O2", "note": "The bare film that its change counts from is only metastable, 0.40 J/m² over one that has left the phase, in r²SCAN+rVV10.", "r²SCAN+rVV10": -2.06, "r²SCAN": -1.835, "PBEsol": -1.737, "LDA": -2.144, "one-shot HSE06": -1.655, "HSE06": -1.655}], "agreement": {"margin": 0.03, "all methods": {"on_each_member's_sign": {"agree": 3, "disagree": 0}, "on_each_pair's_order": {"agree": 3, "disagree": 0}}, "r²SCAN against r²SCAN+rVV10": {"on_each_member's_sign": {"agree": 3, "disagree": 0}, "on_each_pair's_order": {"agree": 3, "disagree": 0}, "mean_difference": 0.225, "mean_absolute_difference_as_percent_of_the_mean_size": 10.9, "mean_absolute_difference_in_changes_between_members_as_percent_of_their_mean_size": 9.3}, "PBEsol against r²SCAN+rVV10": {"on_each_member's_sign": {"agree": 3, "disagree": 0}, "on_each_pair's_order": {"agree": 3, "disagree": 0}, "mean_difference": 0.324, "mean_absolute_difference_as_percent_of_the_mean_size": 15.7, "mean_absolute_difference_in_changes_between_members_as_percent_of_their_mean_size": 4.1}, "LDA against r²SCAN+rVV10": {"on_each_member's_sign": {"agree": 3, "disagree": 0}, "on_each_pair's_order": {"agree": 3, "disagree": 0}, "mean_difference": -0.0823, "mean_absolute_difference_as_percent_of_the_mean_size": 4.0, "mean_absolute_difference_in_changes_between_members_as_percent_of_their_mean_size": 5.2}, "one-shot HSE06 against r²SCAN+rVV10": {"on_each_member's_sign": {"agree": 3, "disagree": 0}, "on_each_pair's_order": {"agree": 3, "disagree": 0}, "mean_difference": 0.405, "mean_absolute_difference_as_percent_of_the_mean_size": 19.6, "mean_absolute_difference_in_changes_between_members_as_percent_of_their_mean_size": 19.6}, "HSE06 against r²SCAN+rVV10": {"on_each_member's_sign": {"agree": 3, "disagree": 0}, "on_each_pair's_order": {"agree": 3, "disagree": 0}, "mean_difference": 0.405, "mean_absolute_difference_as_percent_of_the_mean_size": 19.6, "mean_absolute_difference_in_changes_between_members_as_percent_of_their_mean_size": 21.6}}}, {"quantity": "the mean surface stress, in N/m", "methods_and_checks": ["Single points, in VASP unless another code is named, on r²SCAN+rVV10 structures that the learned potential PET-MAD searched, at 0 K with static nuclei. One-shot HSE06 is HSE06's energy and levels on r²SCAN+rVV10's orbitals, without self-consistency. It hasn't been checked against measurements. A search with twice the effort, from another seed, found a lower form, by over 0.02 J/m², in 3 of 34 films with an ending or moved ions that keep their phase. The largest gain was 0.09 J/m², or 8% of their mean surface energy. The records give the forms so found, but a film with no such start may have missed as much."], "members": [{"member": "HfO2", "note": "The bare film that its change counts from is only metastable, 0.44 J/m² over one that has left the phase, in r²SCAN+rVV10.", "r²SCAN+rVV10": -2.23}, {"member": "ZrO2", "note": "The bare film that its change counts from is only metastable, 0.37 J/m² over one that has left the phase, in r²SCAN+rVV10.", "r²SCAN+rVV10": -1.69}, {"member": "Hf0.5Zr0.5O2", "note": "The bare film that its change counts from is only metastable, 0.40 J/m² over one that has left the phase, in r²SCAN+rVV10.", "r²SCAN+rVV10": -1.98}]}, {"quantity": "the polar shift in the film's middle, as a percentage of the crystal's", "methods_and_checks": ["Single points, in VASP unless another code is named, on r²SCAN+rVV10 structures that the learned potential PET-MAD searched, at 0 K with static nuclei. One-shot HSE06 is HSE06's energy and levels on r²SCAN+rVV10's orbitals, without self-consistency. It hasn't been checked against measurements. A search with twice the effort, from another seed, found a lower form, by over 0.02 J/m², in 3 of 34 films with an ending or moved ions that keep their phase. The largest gain was 0.09 J/m², or 8% of their mean surface energy. The records give the forms so found, but a film with no such start may have missed as much. With hydrogen on the faces, the levels depend on which of several nearly tied arrangements is lowest. In 33 of our first 94 watered films with several forms, those within 0.1 eV of each other differed by over 0.5 eV in the vacuum's step, and by up to 1.9 eV, or 30% of an ionisation energy."], "members": [{"member": "HfO2", "note": "The bare film that its change counts from is only metastable, 0.44 J/m² over one that has left the phase, in r²SCAN+rVV10.", "r²SCAN+rVV10": 104.0}, {"member": "ZrO2", "note": "The bare film that its change counts from is only metastable, 0.37 J/m² over one that has left the phase, in r²SCAN+rVV10.", "r²SCAN+rVV10": 106.0}, {"member": "Hf0.5Zr0.5O2", "note": "The bare film that its change counts from is only metastable, 0.40 J/m² over one that has left the phase, in r²SCAN+rVV10.", "r²SCAN+rVV10": 105.0}]}]}